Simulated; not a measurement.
{"formula": "AgFe2S3", "space_group": "Cmce", "property": "lattice thermal conductivity", "of": {"temperature_K": 300}, "method": {"name": "the phonons' Boltzmann equation with three-phonon, four-phonon and isotope scattering but none by spins, and wave-like tunnelling between branches, on forces from r²SCAN", "program": "The DFT code, phono3py 4.13 and FourPhonon 1.3, with our own scripts for the force constants", "known_error": "In our test of r²SCAN near 300 K on 44 crystals that are bonded in three dimensions, it lay typically 13% above single crystals' measured values and 50% above polycrystals', and one in ten was off by a factor of 2. None of those was a metal or a magnet, or held hydrogen."}, "notes": ["The conductivity is a mean over directions, for the perfect lattice as it is at 0 K, whether or not that survives to this temperature.", "The force constants were fitted to the forces in 58 randomly displaced supercells, with Born charges found by perturbation theory with PBEsol+U, on the crystal as relaxed in that, with a U of 3.5 eV on Fe.", "The forces are those of the antiferromagnetic state that was calculated, at 0 K. Heat that the spins carry is left out, and so is their scattering of phonons. That scattering would lower the lattice's part, above all where the spins are disordered. In our test at 300 K, MnF₂, MnO and MnTe, and NiO and Fe₂O₃ with a U, came out at 0.7 to 1.4 times their measured conductivities, but Cr₂O₃ at 3.4 times.", "The strongest bonds set the cubic forces' share, which says little of a loosely held atom.", "The carriers' medians are weighted by the heat that each mode carries, and that of the free path needn't be the product of the other two. These medians follow whichever modes still carry the heat, so more scattering can raise them.", "The carriers' speed along a direction is only its part that way, and the figures that name no direction are of the mean.", "Branches are counted from the lowest at each wavevector.", "The phonons' mesh has 210 wavevectors, and a listed mode's share of the heat is that of all its equivalent wavevectors together. The modes nearest Γ also stand for the longer waves that the mesh misses, so their shares, and those of the lowest frequencies, depend on the mesh. The four-phonon rates are sampled at random, so the lifetime and share of a mode that is scattered mostly that way can be far off.", "Tunnelling between branches is in the conductivity, and is left out of the shares of the heat and of the medians.", "The grains' walls are taken to scatter every phonon. The values by axis within one grain have the bulk crystal's tunnelling.", "An element's sites are numbered in the order in which the structure lists them.", "The heat capacity and the diffusivity too are the vibrations' alone.", "Wavevectors q are in the reciprocal axes of the conventional cell.", "The remaining notes are on the crystal's structure and ground state.", "A real form can lie above another if it is made at high pressure or temperature. DFT can also misrank two forms, as r²SCAN puts rutile above anatase, and hcp Co above bcc.", "r²SCAN's large moments can open a gap in a chalcogenide or pnictide of Fe, Co or Ni that is really a metal, as FeSe is, though a real gap may also be over twice as wide.", "r²SCAN can choose the wrong magnetic order, or give one to a crystal that really has none."], "values": {"conductivity_W_per_m_K": 1.3, "conductivity_by_axis_W_per_m_K": {"a": 1.8, "b": 1.4, "c": 0.63}, "isotopically_pure_conductivity_W_per_m_K": 1.3, "conductivity_in_100_nm_grains_W_per_m_K": 0.87, "conductivity_by_axis_within_one_100_nm_grain_W_per_m_K": {"a": 1.2, "b": 1.0, "c": 0.41}, "frequency_below_which_heat_is_carried_in_100_nm_grains_cm-1": {"50%": 32, "90%": 145}, "percent_of_heat_by_the_lowest_three_branches_in_100_nm_grains": 52, "lattice_thermal_diffusivity_mm2_per_s": 0.7, "isochoric_heat_capacity_MJ_per_m3_K": 1.82, "heat_carriers": {"median_free_path_nm": 32, "median_speed_km_per_s": 1.7, "median_lifetime_ps": 20, "percent_of_heat_capacity_that_carries_half_the_heat": 0.39}, "heat_carriers_along_the_best_direction": {"median_speed_km_per_s": 1.8, "median_lifetime_ps": 22, "percent_of_heat_capacity_that_carries_half_the_heat": 0.16}, "heat_carriers_along_the_worst_direction": {"median_speed_km_per_s": 1.3, "median_lifetime_ps": 37, "percent_of_heat_capacity_that_carries_half_the_heat": 0.07}, "frequency_below_which_heat_is_carried_cm-1": {"50%": 25, "90%": 105}, "percent_of_heat_by_frequency_cm-1": {"0 to 20": 34, "20 to 40": 44, "40 to 60": 5, "60 to 80": 3, "80 to 100": 3, "100 to 120": 3, "120 to 140": 1, "140 to 160": 2, "over 160": 5}, "percent_of_heat_by_branch": {"1": 21, "2": 38, "3": 3, "4": 8, "5": 8, "6": 1, "7 to 72": 19}, "modes_that_carry_the_most_heat": [{"branch": 2, "at": "q = (1/5, 0, 0)", "equivalent_wavevectors": 2, "frequency_cm-1": 13, "speed_km_per_s": 2.2, "lifetime_ps": 230, "percent_of_heat": 10.3}, {"branch": 2, "at": "q = (0, 1/7, 0)", "equivalent_wavevectors": 2, "frequency_cm-1": 16, "speed_km_per_s": 2.1, "lifetime_ps": 100, "percent_of_heat": 6.0}, {"branch": 5, "at": "q = (0, 0, 1/3)", "equivalent_wavevectors": 2, "frequency_cm-1": 25, "speed_km_per_s": 2.6, "lifetime_ps": 40, "percent_of_heat": 4.7}, {"branch": 4, "at": "q = (1/5, 0, 0)", "equivalent_wavevectors": 2, "frequency_cm-1": 25, "speed_km_per_s": 3.9, "lifetime_ps": 29, "percent_of_heat": 4.1}, {"branch": 2, "at": "q = (0, 1/7, 1/3)", "equivalent_wavevectors": 4, "frequency_cm-1": 21, "speed_km_per_s": 1.8, "lifetime_ps": 47, "percent_of_heat": 3.8}, {"branch": 1, "at": "q = (1/5, 0, 0)", "equivalent_wavevectors": 2, "frequency_cm-1": 9, "speed_km_per_s": 1.8, "lifetime_ps": 120, "percent_of_heat": 3.6}, {"branch": 2, "at": "q = (1/5, 1/7, 0)", "equivalent_wavevectors": 4, "frequency_cm-1": 19, "speed_km_per_s": 2.0, "lifetime_ps": 36, "percent_of_heat": 3.0}, {"branch": 1, "at": "q = (1/5, 1/7, 0)", "equivalent_wavevectors": 4, "frequency_cm-1": 14, "speed_km_per_s": 1.8, "lifetime_ps": 36, "percent_of_heat": 2.4}], "heat_capacity_weighted_anharmonic_linewidth_percent_of_frequency": 4.0, "cubic_forces_at_classical_thermal_displacements_percent_of_harmonic": 23, "four_phonon_percent_of_heat_carrying_phonons_scattering": 22, "tunnelling_percent_of_conductivity": 12}, "structure": {"cell": {"a": 11.589, "b": 6.589, "c": 12.943}, "sites": [["Ag", "8f", 0, 0.1451, 0.1956], ["Fe", "16g", 0.1648, 0.1592, 0.4372], ["S", "8f", 0, 0.2082, 0.876], ["S", "16g", 0.1768, 0.172, 0.6144]], "relaxed_in": "r²SCAN", "starting_structure": "a measured one from the Crystallography Open Database"}, "ground_state": {"method": "r²SCAN", "program": "dft", "energy_above_hull_meV_per_atom": 6, "magnetic_order": "antiferromagnetic"}, "notes_on_the_results": {"notes": ["The conductivity would be 29% higher without four-phonon scattering, and unchanged in the relaxation-time approximation.", "Our own correction for the longest sound waves, which phono3py's mesh samples poorly, gives 15% of the conductivity.", "Tunnelling isn't calculated again for the mean values without four-phonon scattering, with one isotope of each element and in grains, but is held at 0.16 W/(m K).", "By the fitted force constants, the lowest optical mode at Γ is 18 cm⁻¹, moving the atoms mostly along b, with 39% of its kinetic energy on Ag, 34% on Fe and 27% on S (20% on S2); and the lowest mode of the waves that double the cell, at q = (0, 0, 1/2), is 13 cm⁻¹, moving the atoms mostly along b, with 36% of its kinetic energy on Ag, 35% on Fe and 29% on S (20% on S2). Under 40 cm⁻¹ the fit can be off by tens of cm⁻¹, and can hide a weak instability.", "A separate calculation of its harmonic spectrum, by frozen waves, found no imaginary mode at its own wavevectors.", "The remaining notes are on the crystal's structure and ground state.", "The crystal lies 6 meV per atom above another structure of this formula, a measured one (COD 9013697) in space group P2_1/c."]}, "run_times": {"this_property": ["Drawing of randomly displaced supercells: 2 s on 4 vCPUs (AMD EPYC).", "r²SCAN single point, 62 runs (spin-polarised): from 36 s (72 atoms, 6 k-points) to 3.9 min (120 atoms, 6 k-points) on 16 vCPUs, summing to 93 min.", "PBEsol+U single point (24 atoms, 24 k-points, spin-polarised): 51 s on 4 vCPUs (AMD EPYC).", "PBEsol+U single point (24 atoms, 108 k-points, spin-polarised): 34 s on 16 vCPUs (AMD EPYC).", "PBEsol+U relaxation (24 atoms, 24 k-points, spin-polarised, 6 steps): 34 s on 16 vCPUs (AMD EPYC).", "PBEsol+U single point with band energies, 2 runs (24 atoms, 108 k-points, spin-polarised): 45 s (bands at 4 k-points) and 71 s (bands at 50 k-points) on 16 vCPUs (AMD EPYC).", "PBEsol+U DFPT permittivity and Born charges with their ground state (24 atoms, 48 k-points, 192-point k-mesh for the field's response in a reduced basis, spin-polarised): 17 min on 16 vCPUs (AMD EPYC).", "phono3py and FourPhonon, phonon Boltzmann transport with three-phonon scattering and randomly sampled four-phonon processes, after a fit of force constants to given forces (24 atoms, 210 three-phonon q-points): 5.5 min on 16 vCPUs (AMD EPYC).", "Together these used 32 vCPU-hours."]}}